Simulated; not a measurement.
{"formula": "Ni6OF11", "space_group": "P1", "property": "refractive index and optical absorption", "method": {"name": "r²SCAN+U by independent particles, moved to HSE06's gap, without excitons, local fields, phonons or spin–orbit coupling", "program": "dft", "known_error": "We have no test on magnets, and in our tests on 54 other crystals with direct gaps over 1.2 eV, it missed the refractive index measured below the gap by 3% on average."}, "notes": ["In a magnet one shift for all transitions is crude, and those within an ion's own shell, which colour many such crystals, are missing.", "The onsets share the error of HSE06's gap. In our tests on 44 magnetic insulators of 3d metals, HSE06 missed the measured gap, mostly an edge of absorption, by 0.7 eV on average, and was usually too wide.", "The remaining notes are on the crystal's structure and ground state.", "In our tests on five chlorides and bromides, the gap in r²SCAN with a U was up to 1.5 eV too narrow. We have tested no fluoride, whose gap may be several eV too narrow.", "r²SCAN+U can choose the wrong magnetic order, or give one to a crystal that really has none."], "structure": {"cell": {"a": 4.657, "b": 5.569, "c": 7.704, "alpha": 86.16, "beta": 89.64, "gamma": 89.5}, "sites": [["Ni", "1a", 0, 0, 0], ["Ni", "1a", 0.0008, 0.6644, 0.3301], ["Ni", "1a", 0.0113, 0.326, 0.6612], ["Ni", "1a", 0.4919, 0.1667, 0.3393], ["Ni", "1a", 0.4949, 0.8405, 0.6634], ["Ni", "1a", 0.5042, 0.4976, 0.996], ["O", "1a", 0.305, 0.1289, 0.5644], ["F", "1a", 0.1958, 0.2989, 0.8976], ["F", "1a", 0.1996, 0.6302, 0.5628], ["F", "1a", 0.1984, 0.9633, 0.2309], ["F", "1a", 0.3047, 0.4647, 0.2286], ["F", "1a", 0.3044, 0.7972, 0.8977], ["F", "1a", 0.6942, 0.1989, 0.1045], ["F", "1a", 0.699, 0.5343, 0.7607], ["F", "1a", 0.7023, 0.8676, 0.4323], ["F", "1a", 0.8025, 0.0351, 0.7684], ["F", "1a", 0.805, 0.6996, 0.0975], ["F", "1a", 0.8046, 0.3672, 0.4321]], "relaxed_in": "r²SCAN+U (U = 2.4 eV on Ni)", "starting_structure": "a calculated one from the Materials Project"}, "values": {"refractive_index_at_long_wavelengths": 1.62, "electronic_permittivity": 2.61, "refractive_index_at_589_nm": 1.65, "refractive_index_at_589_nm_by_polarisation": {"at 44° from a": 1.57, "at 41° from c": 1.68, "at 46° from a": 1.69}, "birefringence_at_long_wavelengths": 0.089, "birefringence_at_589_nm": 0.119, "abbe_number": 21, "onset_of_direct_absorption_at_1_per_μm_eV": 3.43, "onset_above_band_gap_eV": 0.45, "onset_of_direct_absorption_at_10_per_μm_eV": 3.58, "direct_absorption_at_589_nm_per_μm": 0, "efficiency_of_an_ideal_solar_cell_0.5_μm_thick_by_direct_absorption_percent": 1.7}, "ground_state": {"method": "r²SCAN+U", "program": "dft", "energy_above_hull_meV_per_atom": 34, "magnetic_order": "antiferromagnetic"}, "notes_on_the_results": {"notes": ["Every transition is moved up by 1.47 eV, which makes the least direct gap 3.06 eV, as in HSE06. The band gap in HSE06 is 2.98 eV, and without phonons nothing is absorbed between the two.", "The transition across r²SCAN+U's least direct gap is forbidden or nearly so: its Kane energy 2|p|²/m is under 0.01 eV. No transition at that point up to 3.0 eV higher has a mean Kane energy of 1 eV.", "Direct absorption that is under 1 per μm, but can still matter in a thick piece, begins at the least direct gap of 3.06 eV.", "Some polarisation reaches 1 per μm at 3.42 eV, and at 4.12 eV all of them do, a spread of 0.70 eV. The first polarisation lies at 41° from c and the last at 49° from b, 83° apart.", "Up to 10 eV, the mean ε₂, smoothed, has peaks of 1.4 at 3.8 eV and 1.0 at 7.2 eV.", "Sunlight (AM1.5G) offers 2.0 mA/cm² above the band gap of 2.98 eV, of which a film 500 nm thick on a mirror, with no reflection at its front, absorbs 0.7 by direct transitions. With only the radiative loss of a perfect absorber with that gap, a film's efficiency would be 1.7%."]}, "run_times": {"this_property": ["HSE06 single point with band energies (36 atoms, 20 k-points, bands at 6 k-points, spin-polarised): 2.6 min on 32 vCPUs (AMD EPYC).", "r²SCAN+U single point with independent-particle optics, 2 runs (36 atoms, 96 k-points, spin-polarised): 7.2 min (1 k-point for the optics, 108 empty bands) and 2.0 h (153 empty bands) on 16 vCPUs (AMD EPYC).", "Together these used 35 vCPU-hours."]}}